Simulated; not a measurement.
{"title": "A matched pair for the selective deposition of Ru: RuCpEt(CO)₂, with no inhibitor, on Ru(0001) and on SiOCH", "precursor": "RuCpEt(CO)₂ [dicarbonyl(cyclopentadienyl)(ethyl)ruthenium]", "co-reactant": "H₂ [hydrogen]", "series": ["Selective deposition: each precursor, with no inhibitor, on two surfaces. The first is bare Ru(0001), and the second is methylated amorphous SiO₂ (a model of SiOCH), with 2.8 Si–CH₃ and 1.4 OH per nm²", "Selective deposition: RuCpEt(CO)₂ [dicarbonyl(cyclopentadienyl)(ethyl)ruthenium], with no inhibitor, on two surfaces. The first is bare Ru(0001), and the second is each member in turn"], "method": "Plane-wave PAW DFT, on periodic slabs. Learned potentials quenched any glass and proposed the poses and paths, and r²SCAN+rVV10 refined the lowest, so it gives the structures, bond lengths and charges. The other functionals' energies are single points on those structures, with hybrids only where the slab has a gap. A lower pose or path may exist, and only a few sorts of first reaction were searched.", "known_errors": "Such calculations failed our test of whether they predict a measured selectivity. A kinetic rule, which we fixed beforehand, turned their energies into a call of growth on one surface, on the other, or with no selectivity. It was right for 22 of 50 published cases (44%), where always saying “no selectivity” is right for 25. Of the 25 selective cases it got 6 and had 3 backwards, and it called 9 of the other 25 selective. Where all the functionals agreed it was right for 19 of 38. On 24 further cases it got 11, as does that same guess. This tests the slabs, the energies and that rule together, and says nothing of any one energy's accuracy. The simpler comparisons of rates that are given here weren't tested themselves, and neither they nor the methods' agreement should be read as a forecast of whether or where a film grows. Each surface is one small, ideal patch, which is taken to stay as it is. A rate is that of the most reactive site that was found, however scarce, so a face with few such sites can seem as reactive as one with many. Steps, grain boundaries, dirt, later reactions, the precursor's decomposition in the gas and the growth of nuclei are left out, so a ratio of first steps' rates isn't a film's selectivity. This method's transition states missed our check against measurements: r²SCAN+rVV10 put 18 of 19, mostly of small molecules on silicon and metals, lower against the gas than experiments do, and was off by 0.38 eV on average (76% of their mean size, or 3.7 decades in a rate at 250 °C), and rev-vdW-DF2 by 0.30 eV (59%). A second check judged r²SCAN+rVV10's mean errors by pass marks that we fixed beforehand. Its measurements are mostly of small molecules, and its desorptions mostly of weakly bound ones, near 200 K. The 55 free-energy barriers to desorption from metals were 22% off, mostly too high, which passes, but is no better than guessing one value for all (rev-vdW-DF2 was 30% off, mostly too low, and misses). Without Au and Ag r²SCAN+rVV10's error is 32%, which would miss. The 31 on bare oxides and graphite were 18% off, which passes (rev-vdW-DF2 was 29% off, and misses). The 20 prefactors of desorption were 1.5 decades off, mostly too high, which only just passes, but is no better than guessing one value for all. The 16 free-energy barriers to a first reaction on metals were 26% off, mostly too low, which misses (rev-vdW-DF2 was 26% off, mostly too low, and misses). The 14 free-energy barriers to a layer's decomposition on metals were 51% off, mostly too high, which misses, and is no better than guessing one value for all (rev-vdW-DF2 was 50% off, and misses). The worst was four times too high, in a perfect layer that left its fragments no free site, and 3 more layers gave no value. The 10 chances that a precursor reacts at a collision were 4.2 decades off, too high in 8, which misses, and is no better than guessing one value for all (rev-vdW-DF2 was 4.0 decades off, too high in 8, and misses). About half of those references are our estimates from the dose that saturates a face, whereas the calculation is for its best site. The 12 chances that H₂ or CH₄ reacts at a collision with a metal were 1.6 decades off, too high in 12, which passes (rev-vdW-DF2 was 1.0 decades off, too high in 10, and passes). The 43 full layers' densities were 27% off, which misses. On metals the outcome was right for 42 of 43 molecules that react on heating, and 18 of 27 that leave whole, which misses. Another 5 of its slowest cases hadn't ended. No rate was checked for a precursor of Mo, Ru or Hf, on a native oxide, or for any precursor on a layer. The SiOCH slab may not be in its lowest form. ", "definitions": "Energies are electronic ones, in eV, with no zero-point term. A binding energy, a top and a reaction energy count from the surface and the molecule apart, and are negative where they lie lower. A reaction's top is its highest saddle, or what stands in for one, and its products may lie higher still. Its barrier is that top above the whole molecule's bound state, as it's given. No barrier was searched between that state and the gas or a path's start, so the desorption barrier is taken as the binding's size. A reaction's values are those of the site where its path was followed, and its product may lie lower at another. A table of the fastest reaction's rates takes each method's own fastest at each temperature. A star marks what is bound to the surface, and ·H a molecule or ligand that has taken up a hydrogen.", "rates": {"about": "Rates are by transition-state theory, from each named method's energies on r²SCAN+rVV10's structures, with a value for each temperature. The spread is the range of the methods' logarithms. rev-vdW-DF2 and optB88-vdW are close kin, so their agreement shows little. Gases are ideal, with their translation, rigid rotation, symmetry number and spin. Calculated vibrations are r²SCAN+rVV10's harmonic ones, of the whole molecule and of the surface's light atoms that it engages. A small imaginary one counts as real, and any under 50 cm⁻¹ is raised to that. Estimated vibrations come from a rule of ours, which turns a gas's rigid motions into soft vibrations and is fitted to calculated ones, so their prefactors are only typical ones. On 919 calculated states, most of them outside that fit, it misses the free energy's thermal part by 12% on average (about 13-fold in a rate at 280 °C), and by far more with bulky ligands, so it's shifted to match a like calculated state where there is one. Every site is taken to cover 0.2 nm², to match the calculated one, to ignore its neighbours and to trap each molecule that strikes it while it's empty. Desorption follows from that by detailed balance. “At once” marks a constant over kT/h, about 10¹³ s⁻¹, where this theory fails and no spread is given. A reaction's rate is how fast an unreacted site is converted for good, if that were its only reaction. A product can fall back until its by-product leaves, or until a further step uses it up, which is assumed to take a second. Only the time that a site spends unreacted is counted, so a rate can exceed that step's. An H atom that splits off an arriving molecule on a metal is assumed not to return. The rate includes the wait for a molecule, so it can't exceed the collisions, and methods that all reach that limit may still differ on the barrier. Tunnelling, other conformers and a weakly bound molecule's free gliding are left out, so the spread isn't the whole error. These are single steps on an ideal face, and not rates of growth.", "celsius": [150, 250, 350], "pressures_Pa": {"precursor": 10, "co-reactant": 100}}, "surfaces": {"Ru(0001)": {"is": "bare Ru(0001)", "work_function_eV": {"r²SCAN+rVV10": 5.15}}, "SiOCH": {"is": "methylated amorphous SiO₂ (a model of SiOCH), with 2.8 Si–CH₃ and 1.4 OH per nm²", "note": "This is one patch of 1.5 nm² of one glass, whose sites differ from each other and from other patches'. It has strained small rings, and hollows about 5 Å deep. Its methyls are all on top, where a real low-k film also has them inside, and often pores.", "slab's_band_edges_from_the_vacuum_eV": {"r²SCAN+rVV10": {"highest_filled": -7.73, "lowest_empty": -1.43}, "HSE06-D3(BJ)": {"highest_filled": -8.57, "lowest_empty": -1.24}}}}, "precursor_on_the_clean_surfaces": {"Ru(0001)": {"cell": "1.01 nm², 64 atoms before the gas, 3×3 k-points and 540 eV", "whole_molecule": {"held_by": "5 bonds between its C and the face's Ru, 2 bonds between its O and the face's Ru and 3 bonds between its Ru and the face's Ru", "shortest_distances_Å": {"its C to the face's Ru": 2.04, "its O to the face's Ru": 2.13, "its Ru to the face's Ru": 2.79}, "its_most_stretched_bond": "C–O, by 9%", "bader_charge_of_the_bound_molecule_e": -0.93, "binding_energy_eV": {"r²SCAN+rVV10": -3.23, "rev-vdW-DF2": -2.72, "optB88-vdW": -2.55, "spread": "0.68 eV (21%)"}, "vibrations": "calculated", "desorption": {"log10_prefactor_per_second_at_250_C": 19.8, "log10_rate_constant_per_second": {"r²SCAN+rVV10": [-18.4, -11.1, -6.1], "rev-vdW-DF2": [-12.3, -6.1, -2.0], "optB88-vdW": [-10.3, -4.5, -0.6], "spread": [8.1, 6.6, 5.5]}}}, "fastest_reaction_by_r²SCAN+rVV10_at_250_C": {"equation": "RuCpEt(CO)₂ → C₉H₉O₂Ru* + H*, by C–H scission", "doubts": ["Some of these results are doubtful; see the notes after them."], "sort": "scission of one of its C–H bonds", "lengths_at_its_top_Å": {"C–H, parting": 1.43}, "bader_charge_of_the_gas's_atoms_at_its_end_e": -1.42, "barrier_eV": {"r²SCAN+rVV10": 0.19, "rev-vdW-DF2": 0.19, "optB88-vdW": 0.32, "spread": "0.13 eV (68%)"}, "top_eV": {"r²SCAN+rVV10": -3.04, "rev-vdW-DF2": -2.52, "optB88-vdW": -2.23, "spread": "0.81 eV (27%)"}, "reaction_energy_eV": {"r²SCAN+rVV10": -3.64, "rev-vdW-DF2": -3.07, "optB88-vdW": -2.77, "spread": "0.87 eV (24%)"}, "vibrations": "calculated and estimated", "log10_prefactor_per_second_at_250_C": 12.9, "notes_on_the_results": {"doubts": ["Another proposed path, which might be lower, came to nothing in DFT."]}}, "log10_rate_of_the_fastest_reaction_per_site_per_second": {"r²SCAN+rVV10": [4.2, 4.2, 4.1], "rev-vdW-DF2": [4.2, 4.2, 4.1], "optB88-vdW": [4.2, 4.2, 4.1], "spread": [0.0, 0.0, 0.0]}, "other_reactions": [{"equation": "RuCpEt(CO)₂ → Ru(C₅H₅)Et(CO)* + CO*", "doubts": ["Some of these results are doubtful; see the notes after them."], "r²SCAN+rVV10": {"top_eV": -3.17, "reaction_energy_eV": -3.89}, "notes_on_the_results": {"doubts": ["Its reaction energy is that of a lower form of the product, to which no way was calculated."]}}]}, "SiOCH": {"cell": "1.45 nm², 109 atoms before the gas, 1×1 k-points and 540 eV", "doubts": ["Some of these results are doubtful; see the notes after them."], "whole_molecule": {"held_by": "1 hydrogen bond between its O and the face's H", "shortest_distances_Å": {"its O to the face's H": 1.98}, "bader_charge_of_the_bound_molecule_e": 0.0, "binding_energy_eV": {"r²SCAN+rVV10": -0.77, "rev-vdW-DF2": -0.7, "optB88-vdW": -0.99, "HSE06-D3(BJ)": -0.85, "ωB97M-V": -0.78, "spread": "0.29 eV (38%)"}, "vibrations": "calculated", "desorption": {"log10_prefactor_per_second_at_250_C": 18.4, "log10_rate_constant_per_second": {"r²SCAN+rVV10": [10.6, 12.1, 13.1], "rev-vdW-DF2": [11.4, 12.8, "at once"], "optB88-vdW": [8.0, 10.0, 11.3], "HSE06-D3(BJ)": [9.6, 11.3, 12.4], "ωB97M-V": [10.4, 12.0, 13.0], "spread": [3.4, 2.8, null]}}}, "fastest_reaction_by_r²SCAN+rVV10_at_250_C": {"equation": "O–H* + RuCpEt(CO)₂ → O–RuEt(CO)₂* + CpH", "sort": "exchange of its C₅H₅ with the face's O–H", "lengths_at_its_top_Å": {"O–H, parting": 1.29, "H–C, forming": 1.33, "Ru–O, forming": 2.11}, "barrier_eV": {"r²SCAN+rVV10": 1.29, "rev-vdW-DF2": 1.29, "optB88-vdW": 1.25, "HSE06-D3(BJ)": 1.37, "ωB97M-V": 1.6, "spread": "0.35 eV (27%)"}, "top_eV": {"r²SCAN+rVV10": 0.52, "rev-vdW-DF2": 0.6, "optB88-vdW": 0.27, "HSE06-D3(BJ)": 0.53, "ωB97M-V": 0.83, "spread": "0.56 eV (108%)"}, "reaction_energy_with_the_by_product_in_the_gas_eV": {"r²SCAN+rVV10": 1.24, "rev-vdW-DF2": 1.18, "optB88-vdW": 0.94, "HSE06-D3(BJ)": 1.18, "ωB97M-V": 1.43, "spread": "0.49 eV (40%)"}, "desorption_barrier_of_the_by_product_eV": {"r²SCAN+rVV10": 1.05, "rev-vdW-DF2": 0.92, "optB88-vdW": 1.09, "HSE06-D3(BJ)": 1.02, "ωB97M-V": 1.12, "spread": "0.20 eV (19%)"}, "vibrations": "calculated", "log10_prefactor_per_second_at_250_C": 12.8}, "log10_rate_of_the_fastest_reaction_per_site_per_second": {"r²SCAN+rVV10": [-10.8, -8.1, -6.3], "rev-vdW-DF2": [-10.1, -7.6, -6.3], "optB88-vdW": [-7.3, -5.3, -4.0], "HSE06-D3(BJ)": [-10.1, -7.6, -6.0], "ωB97M-V": [-10.1, -8.5, -7.3], "spread": [3.5, 3.2, 3.3]}, "other_reactions": [{"equation": "O–H* + RuCpEt(CO)₂ → O–Ru(C₅H₅)(CO)₂* + C₂H₆", "doubts": ["Some of these results are doubtful; see the notes after them."], "r²SCAN+rVV10": {"top_eV": 0.84, "reaction_energy_with_the_by_product_in_the_gas_eV": -0.51}, "notes_on_the_results": {"doubts": ["Another proposed path, which might be lower, came to nothing in DFT."]}}, {"equation": "RuCpEt(CO)₂ → Ru(C₅H₅)Et(CO)* + CO", "r²SCAN+rVV10": {"top_eV": 1.37, "reaction_energy_with_the_by_product_in_the_gas_eV": 1.57}}], "notes_on_the_results": {"doubts": ["D3's coefficients for Ru switch near these structures, by a step of about 0.09 eV for each such atom, so HSE06-D3(BJ)'s values are less sure."]}}}, "co_reactant_on_the_clean_surface": {"Ru(0001)": {"cell": "1.01 nm², 64 atoms before the gas, 3×3 k-points and 510 eV", "doubts": ["Some of these results are doubtful; see the notes after them."], "whole_molecule": {"held_by": "2 bonds between its H and the face's Ru", "shortest_distances_Å": {"its H to the face's Ru": 1.7}, "its_most_stretched_bond": "H–H, by 28%", "bader_charge_of_the_bound_molecule_e": -0.07, "binding_energy_eV": {"r²SCAN+rVV10": -0.68, "rev-vdW-DF2": -0.51, "optB88-vdW": -0.43, "spread": "0.25 eV (37%)"}, "vibrations": "calculated", "desorption": {"log10_prefactor_per_second_at_250_C": 14.7, "log10_rate_constant_per_second": {"r²SCAN+rVV10": [7.1, 8.5, 9.5], "rev-vdW-DF2": [9.1, 10.2, 10.9], "optB88-vdW": [10.1, 11.0, 11.6], "spread": [3.0, 2.5, 2.1]}}}, "fastest_reaction_by_r²SCAN+rVV10_at_250_C": {"equation": "H₂ → H* + H*", "doubts": ["Some of these results are doubtful; see the notes after them."], "sort": "scission of its H–H bond", "lengths_at_its_top_Å": {"H–H, parting": 1.17}, "bader_charge_of_the_gas's_atoms_at_its_end_e": -0.56, "barrier_eV": {"r²SCAN+rVV10": 0.02, "rev-vdW-DF2": 0.03, "optB88-vdW": 0.04, "spread": "0.02 eV"}, "top_eV": {"r²SCAN+rVV10": -0.66, "rev-vdW-DF2": -0.48, "optB88-vdW": -0.38, "spread": "0.28 eV (42%)"}, "reaction_energy_eV": {"r²SCAN+rVV10": -1.38, "rev-vdW-DF2": -1.17, "optB88-vdW": -1.04, "spread": "0.34 eV (25%)"}, "vibrations": "calculated", "notes_on_the_results": {"doubts": ["By r²SCAN+rVV10 at 250 °C its H could return within a second, so its rate holds only if that H is carried off."]}}, "log10_rate_of_the_fastest_reaction_per_site_per_second": {"r²SCAN+rVV10": [6.3, 6.2, 6.2], "rev-vdW-DF2": [6.3, 6.2, 6.2], "optB88-vdW": [6.3, 6.2, 6.2], "spread": [0.0, 0.0, 0.0]}, "notes_on_the_results": {"doubts": ["The bound molecule has a bond far longer than in the gas (H–H, by 28%), so it's only loosely called whole."]}}}, "co_reactant_on_what_the_precursor_leaves_at_250_C": {"SiOCH": {"the_fragment": "It's the product of O–H* + RuCpEt(CO)₂ → O–RuEt(CO)₂* + CpH. The fragment is taken as given. By r²SCAN+rVV10 at 250 °C and 10 Pa it forms at 10^-8.1 s⁻¹ for each site. An atom that is called the face's may be the fragment's.", "cell": "1.45 nm², 120 atoms before the gas, 1×1 k-points and 540 eV", "doubts": ["Some of these results are doubtful; see the notes after them."], "whole_molecule": {"held_by": "2 bonds between its H and the face's Ru", "shortest_distances_Å": {"its H to the face's Ru": 1.67}, "its_most_stretched_bond": "H–H, by 24%", "bader_charge_of_the_bound_molecule_e": 0.04, "binding_energy_eV": {"r²SCAN+rVV10": -0.07, "rev-vdW-DF2": 0.06, "optB88-vdW": 0.08, "HSE06-D3(BJ)": -0.09, "ωB97M-V": -0.33, "spread": "0.41 eV"}, "vibrations": "calculated", "desorption": {"log10_rate_constant_per_second": {"r²SCAN+rVV10": ["at once", "at once", "at once"], "rev-vdW-DF2": ["at once", "at once", "at once"], "optB88-vdW": ["at once", "at once", "at once"], "HSE06-D3(BJ)": ["at once", "at once", "at once"], "ωB97M-V": [12.4, 13.0, "at once"]}}}, "fastest_reaction_by_r²SCAN+rVV10_at_250_C": {"equation": "RuEt(CO)₂* + H₂ → RuH(CO)₂* + C₂H₆", "sort": "transfer of its hydrogen to the fragment's Et", "lengths_at_its_top_Å": {"H–H, parting": 1.34, "Ru–C, parting": 2.12, "H–C, forming": 2.21, "Ru–H, forming": 1.59}, "barrier_eV": {"r²SCAN+rVV10": 0.06, "rev-vdW-DF2": 0.05, "optB88-vdW": 0.05, "HSE06-D3(BJ)": 0.11, "ωB97M-V": 0.11, "spread": "0.06 eV"}, "top_eV": {"r²SCAN+rVV10": -0.01, "rev-vdW-DF2": 0.1, "optB88-vdW": 0.13, "HSE06-D3(BJ)": 0.02, "ωB97M-V": -0.23, "spread": "0.36 eV"}, "reaction_energy_with_the_by_product_in_the_gas_eV": {"r²SCAN+rVV10": -0.64, "rev-vdW-DF2": -0.57, "optB88-vdW": -0.54, "HSE06-D3(BJ)": -0.81, "ωB97M-V": -0.8, "spread": "0.27 eV (42%)"}, "desorption_barrier_of_the_by_product_eV": {"r²SCAN+rVV10": 0.35, "rev-vdW-DF2": 0.21, "optB88-vdW": 0.28, "HSE06-D3(BJ)": 0.29, "ωB97M-V": 0.39, "spread": "0.18 eV (51%)"}, "vibrations": "calculated", "log10_prefactor_per_second_at_250_C": 12.4}, "log10_rate_of_the_fastest_reaction_per_site_per_second": {"r²SCAN+rVV10": [2.5, 2.5, 2.6], "rev-vdW-DF2": [1.2, 1.5, 1.7], "optB88-vdW": [0.8, 1.2, 1.4], "HSE06-D3(BJ)": [2.2, 2.3, 2.4], "ωB97M-V": [5.1, 4.6, 4.3], "spread": [4.3, 3.4, 2.9]}, "notes_on_the_results": {"doubts": ["The bound molecule has a bond far longer than in the gas (H–H, by 24%), so it's only loosely called whole."]}}}, "comparison": {"about": "These are calculated steps on ideal slabs, and no forecast of whether or where a film grows, even where the methods agree. A rule that we built on such steps called 22 of 50 published cases of selective deposition rightly (44%), where always saying “no selectivity” gets 25. What follows comes from the same states as the rates above. The precursor's uptake is how often an empty site gains it for at least a second. Where the bound molecule stays that long, every collision is assumed to count, less any that a calculated saddle before that state turns back. Otherwise it's the collisions times the chance of its likeliest reaction that leaves its central atom there. It has a range where a product can fall back or carry that atom off, or where the whole molecule, if it ignored its neighbours, would fill most sites but leaves within a second, as the further step that uses that state up takes a second or no time. Where r²SCAN+rVV10 has a by-product leave within that second, its calculated exit is the further step, and gives no range.", "log10_of_the_precursor's_uptake_on_Ru(0001)_over_that_on_SiOCH": {"r²SCAN+rVV10": [15.0, 12.3, 10.4], "rev-vdW-DF2": [14.3, 11.8, 10.4], "optB88-vdW": [11.5, 9.4, 8.1], "spread": [3.5, 2.9, 2.3]}, "at_250_C": "By r²SCAN+rVV10, on Ru(0001) the precursor binds by 3.2 eV and stays, and is assumed to be taken up at every collision, which is an upper limit, as any barrier on its way in is left out. On SiOCH the precursor is taken up by reacting (O–H* + RuCpEt(CO)₂ → O–RuEt(CO)₂* + CpH), at about 10^-8 s⁻¹. Its calculated uptake is at least tenfold faster on Ru(0001) by all 3 methods."}}